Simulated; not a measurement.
{"material": "amorphous Mg₄₀B₂₁Ti₂₁Zr₁₈", "nominal_atomic_percent": {"B": 21.0, "Mg": 40.0, "Ti": 21.0, "Zr": 18.0}, "how_its_cells_were_made": "The learned potential PET-MAD-S 1.6 cooled 6 melts of about 99 atoms (starting temperature 3000 to 3700 K) at 82 to 100 K/ps, with its pressure corrected to DFT's, to 45% of their starting temperature, and then to 300 K in a few ps. VASP, in r²SCAN at one k-point, without spin, then relaxed each glass's atoms and volume at 0 K. So fast a quench leaves more disorder than a real glass has, and the composition may really crystallise or unmix.", "caution": "Some of these results are doubtful; see the notes after them.", "cell": "Number 3 of 6. One cell's values scatter about the glass's.", "atoms_in_the_cell": {"B": 22, "Mg": 41, "Ti": 21, "Zr": 18}, "structure": {"method": "A learned potential's quench, relaxed in r²SCAN by VASP.", "cubic_cell_side_angstrom": 12.214, "positions_angstrom": {"B": [[2.88, 7.87, 0.99], [11.46, 1.21, 8.58], [0.2, 5.39, 12.2], [2.26, 0.46, 10.07], [2.43, 11.16, 6.4], [4.14, 11.3, 6.35], [0.71, 8.0, 10.15], [0.38, 1.23, 7.33], [7.83, 11.65, 6.64], [7.01, 10.1, 6.51], [12.0, 4.32, 10.81], [2.77, 12.15, 2.58], [10.2, 9.34, 7.5], [5.25, 10.01, 6.3], [11.84, 4.73, 9.1], [1.39, 0.32, 6.37], [2.26, 1.74, 11.25], [1.88, 7.71, 2.31], [1.96, 7.63, 8.71], [0.98, 9.1, 8.79], [3.22, 11.37, 9.6], [11.91, 9.61, 7.64]], "Mg": [[4.2, 7.09, 3.03], [9.74, 0.97, 0.57], [9.29, 7.88, 3.51], [8.82, 7.81, 9.44], [6.36, 8.06, 10.92], [10.62, 11.14, 3.22], [5.42, 10.66, 10.41], [3.39, 2.29, 1.95], [3.72, 3.71, 11.39], [11.92, 1.26, 4.94], [6.57, 5.65, 7.49], [11.5, 5.87, 2.25], [7.92, 5.5, 11.07], [6.7, 2.16, 3.18], [4.55, 6.41, 12.18], [10.22, 12.01, 9.93], [0.74, 10.84, 4.75], [5.81, 2.19, 6.23], [0.59, 0.73, 2.03], [7.88, 10.62, 2.38], [6.33, 0.2, 0.51], [4.62, 1.39, 10.08], [10.24, 4.17, 0.36], [1.53, 6.56, 4.48], [11.27, 10.39, 0.47], [7.58, 0.66, 10.18], [8.41, 4.89, 2.55], [8.36, 10.22, 11.51], [7.28, 2.93, 0.04], [10.84, 5.68, 5.22], [3.77, 4.27, 4.63], [6.55, 5.75, 4.56], [5.4, 4.52, 1.93], [9.75, 7.76, 0.55], [8.96, 0.84, 4.77], [1.03, 3.55, 3.64], [6.09, 8.63, 8.08], [7.0, 7.29, 1.62], [10.35, 2.96, 3.21], [4.18, 7.16, 6.12], [7.01, 3.24, 8.96]], "Ti": [[1.81, 2.72, 6.35], [5.85, 11.71, 7.8], [4.84, 11.56, 2.71], [3.38, 9.78, 8.03], [0.57, 7.7, 0.24], [8.9, 1.19, 7.63], [1.53, 8.71, 6.59], [8.38, 10.47, 8.39], [10.85, 11.55, 7.05], [11.25, 8.58, 5.62], [1.61, 5.33, 7.36], [1.36, 10.41, 10.78], [11.0, 6.36, 10.59], [0.87, 3.11, 0.14], [11.12, 9.43, 9.8], [0.98, 11.47, 8.44], [9.56, 5.12, 8.27], [0.28, 0.63, 11.17], [9.03, 10.17, 5.45], [0.0, 8.58, 3.06], [3.22, 0.68, 7.75]], "Zr": [[3.22, 12.06, 0.1], [8.45, 3.69, 5.95], [6.39, 8.85, 4.43], [11.29, 3.28, 7.03], [1.66, 5.73, 10.34], [4.95, 9.43, 1.15], [2.17, 5.42, 1.47], [6.2, 11.8, 4.93], [1.22, 2.72, 9.26], [3.1, 8.56, 10.89], [1.88, 10.07, 1.67], [3.51, 9.78, 4.53], [4.16, 6.47, 9.06], [11.74, 7.15, 8.08], [8.63, 7.62, 6.49], [10.22, 2.83, 9.96], [3.16, 0.79, 4.74], [3.93, 3.78, 7.84]]}}, "density": {"method": "The volume that VASP's r²SCAN gave after the learned potential's quench.", "known_error": "Against 31 measured amorphous metals it was 3% high on average, and its root-mean-square error in a change was 9%.", "g_per_cm3": 3.54}, "resistivity": {"method": "Calculated by the Kubo–Greenwood formula, in r²SCAN without spin, by our plane-wave PAW DFT code, at 500 eV on a shifted 3×3×3 mesh. The formula's delta function is broadened to a half-width of 0.1 eV at 1/e of its height. The conductivity is averaged over the axes. The structure is VASP's relaxed one, with no thermal motion, so the temperature enters only by the Fermi function. Spin–orbit coupling, localisation beyond the cell, and a real sample's impurities, voids and surfaces are left out.", "known_error": "It narrowly missed our bar on 93 measured amorphous metals with under 40% of Mn, Fe and Co. It was about 10% low on average, and the root-mean-square error of the logarithm was 26% (32% among films), against 53% for one constant. By a split made afterwards, the 71 that are based on transition metals give 21% against 28%, with 83% of clearly different pairs in the right order, where our bar is 85%. All ten that measure over 300 µΩ cm came out at 0.4 to 0.7 of that. Only one of the 93 held nitrogen, and none was a boride or phosphide of an early transition metal.", "at_300_k_microohm_cm": 183.0, "at_other_broadenings_microohm_cm": {"0.05 eV": 190.0, "0.2 eV": 180.0, "0.4 eV": 177.0}, "notes_on_the_results": {"cautions": ["Among the checked alloys that were calculated at 100 to 200 µΩ cm, one constant did as well as this method (22%), so a small difference from another such alloy may not be real."]}}, "density_of_states": {"method": "Our sums over the same levels, in r²SCAN without spin, by our plane-wave PAW DFT code, each broadened by exp(−x²/s²) with s = 0.15 eV, and counting both spins.", "known_error": "It wasn't checked against measurements. A measured Sommerfeld coefficient is larger than the bare one, by the electrons' coupling to vibrations and spins.", "at_the_fermi_level_per_ev_and_atom": 0.68}, "notes_on_the_results": {"caution": ["Some or all of this alloy's cells have partly unmixed, into domains about as wide as a cell. So the values can depend on the cell's size, and needn't be a uniform glass's."]}, "run_times": ["r²SCAN ground state and Kubo–Greenwood sums in our DFT code (102 atoms): 181 s on 16 vCPUs (AMD EPYC)."]}